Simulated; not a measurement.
{"formula": "KAl2Br7", "space_group": "P2_1/c", "property": "effective masses", "method": {"name": "r²SCAN+rVV10 without spin–orbit coupling or phonons, as the bare bands' conductivity masses, averaged over each edge's carriers at 300 K", "program": "The DFT code and BoltzTraP2 26.3.1", "known_error": "We have no test on bands as narrow as its holes', whose masses depend strongly on the functional, and whose real carriers often hop as small polarons, while in our tests the electrons' masses of 12 semiconductors were 8% off HSE06's."}, "notes": ["A carrier's mass is the harmonic mean over directions.", "The distance to the next band is the least at one k-point, among the states within 0.1 eV of the edge.", "A density-of-states mass gives the effective density of states at 300 K, and can lie under the conductivity mass where a band isn't parabolic.", "The remaining notes are on the crystal's structure and ground state.", "The gap of a halide in r²SCAN+rVV10 is typically 25 to 35% too narrow, by our tests."], "values": {"electron_mass_mₑ": 0.43, "electron_masses_by_direction_mₑ": {"at 8° from [101]": 0.41, "along b": 0.43, "at 13° from [10−1]": 0.47}, "electron_density_of_states_mass_mₑ": 0.42, "effective_density_of_conduction_states_at_300_K_per_cm3": 6.9e+18, "conduction_bottom_at": "Γ", "distance_to_the_next_conduction_band_eV": 0.61, "hole_mass_mₑ": 7.4, "hole_masses_by_direction_mₑ": {"along b": 6.1, "along a": 6.8, "normal to the ab plane": 10}, "hole_density_of_states_mass_mₑ": 5.2, "effective_density_of_valence_states_at_300_K_per_cm3": 3e+20, "valence_top_at": "Γ", "distance_to_the_next_valence_band_eV": 0.0}, "structure": {"cell": {"a": 10.467, "b": 10.592, "c": 14.295, "beta": 123.27}, "sites": [["K", "4e", 0.1076, 0.1097, 0.3768], ["Al", "4e", 0.172, 0.7135, 0.4562], ["Al", "4e", 0.3951, 0.2083, 0.7938], ["Br", "4e", 0.0337, 0.0811, 0.1225], ["Br", "4e", 0.158, 0.6267, 0.0588], ["Br", "4e", 0.2138, 0.7114, 0.8257], ["Br", "4e", 0.2054, 0.0992, 0.7937], ["Br", "4e", 0.3764, 0.2194, 0.6276], ["Br", "4e", 0.38, 0.5769, 0.5873], ["Br", "4e", 0.4371, 0.1023, 0.3812]], "relaxed_in": "r²SCAN+rVV10", "starting_structure": "a measured one from the Crystallography Open Database"}, "ground_state": {"method": "r²SCAN+rVV10", "program": "dft", "energy_above_hull_meV_per_atom": 11, "magnetic_order": "none"}, "run_times": {"this_property": ["r²SCAN+rVV10 single point with band energies, 6 runs (40 atoms, 12 k-points): from 23 s (bands at 17 k-points) to 2.3 min (bands at 320 k-points) on 16 vCPUs (AMD EPYC), summing to 7.6 min.", "BoltzTraP2, band interpolation and Boltzmann transport (40 atoms, 19 bands, 329 irreducible k-points): 9 s on 4 vCPUs (AMD EPYC).", "Together these used 2.0 vCPU-hours."]}}